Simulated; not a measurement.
{"formula": "USb", "space_group": "Pm-3m", "property": "relaxed structure and formation energy", "method": {"name": "r²SCAN+rVV10", "program": "dft", "known_error": "On compounds of Pa to Cm in our tests, with or without rVV10, it missed over 50 measured formation enthalpies by 0.07 to 0.08 eV per atom and 147 volumes by 2.2% on average."}, "notes": ["A learned potential took the relaxation's first steps, and DFT finished it. No distortion of lower symmetry was looked for, except any that an order of spins or orbitals brings, so the crystal may be unstable against one.", "The hull is built from a list of measured and predicted phases of these elements, in the same method. Most of those were relaxed by a learned potential and then loosely by DFT, which in a few left the potential's cell as it was.", "In our tests the cohesive energies of Th to Cm missed by up to 1 eV per atom.", "The states at the Fermi level are averaged over about 0.1 eV.", "The formation energy is relative to α-U and rhombohedral Sb.", "A partly filled 5f shell has several states in r²SCAN, and a calculation can end in one that is up to 0.1 eV per atom above the lowest, with another gap and another ranking of the magnetic orders. In our tests, r²SCAN's volumes for metals with moments on uranium ran from 4% too small to 7% too large.", "The moments on uranium are the spins alone, without the orbital moment, which opposes the spin and is usually as large or larger. The real moments on uranium, and their order, may be quite different, and in many such metals they vanish.", "Uranium has no stable isotope, so this crystal is radioactive.", "r²SCAN+rVV10 can give a metal moments that are too large, or that the real one lacks, and can choose the wrong order."], "caution": "Some of these results are doubtful; see the notes after them.", "values": {"formation_energy_eV_per_atom": -0.538, "energy_above_hull_meV_per_atom": null, "cohesive_energy_eV_per_atom": 4.94, "band_gap_eV": 0.0, "states_at_fermi_level_per_eV_per_atom": 0.24, "unenhanced_sommerfeld_coefficient_mJ_per_K2_per_mol_of_atoms": 0.56, "density_g_per_cm3": 11.44, "volume_Å3_per_atom": 26.11, "magnetic_order": "ferromagnetic", "kind_of_order_is_decided_in_this_method": true, "net_moment_μB_per_formula_unit": 3.01, "formation_energy_with_spin_orbit_eV_per_atom": -0.543, "band_gap_with_spin_orbit_eV": 0.0, "states_at_fermi_level_with_spin_orbit_per_eV_per_atom": null, "dimensions_of_bonding": 3, "is_polar": false, "nearest_neighbours_Å": {"U–Sb": 3.24}, "neighbours": {"U": "8 Sb at 3.24 Å and 6 U at 3.74 Å", "Sb": "8 U at 3.24 Å [cube]"}, "shortest_distances_of_other_pairs_Å": {"Sb–Sb": 3.74}, "lowest_mixture_of_other_formulas": [{"formula": "U4Sb5", "space_group": "P6_3/mcm", "share_of_atoms": 0.5, "formation_energy_eV_per_atom": -0.635, "structure_is_by_analogy": true}, {"formula": "U5Sb4", "space_group": "P6_3/mcm", "share_of_atoms": 0.5, "formation_energy_eV_per_atom": -0.538, "structure_is_from": "the Materials Project"}], "energy_above_that_mixture_meV_per_atom": 48}, "measured": ["Measured on USb (NaCl type, Fm-3m): band gap 0 eV (metallic, no gap).", "Measured on USb (Fm-3m): cohesive energy 930 kJ/mol (heats of formation).", "Measured on USb (NaCl type, Fm-3m): density 9.98 g/cm³.", "Measured on USb (Fm-3m): formation enthalpy -138.5 kJ/mol, or -0.7177 eV/atom (298.15 K, direct reaction calorimetry).", "Measured on USb (Fm-3m): formation enthalpy -138.1 kJ/mol (298.15 K, National Bureau of Standards selected thermochemical value).", "Measured on USb (Fm-3m): volume 29.45 Å³/atom (diffraction).", "Measured on USb (Fm-3m): volume 29.85 Å³/atom (diffraction)."], "structure": {"cell": {"a": 3.738}, "sites": [["U", "1a", 0, 0, 0], ["Sb", "1b", 0.5, 0.5, 0.5]], "relaxed_in": "r²SCAN+rVV10", "before_relaxation": {"source": "a calculated one from the Materials Project", "space_group": "Pm-3m", "cell": {"a": 3.753}, "sites": [["U", "1a", 0, 0, 0], ["Sb", "1b", 0.5, 0.5, 0.5]]}}, "notes_on_the_results": {"notes": ["The values with spin–orbit coupling rest on a further run, with no atom moved and the spins started along c. All the others leave it out. With Pa to Cm we haven't tested the coupling's effect on the formation energy, which can differ much between functionals. The states vary steeply with energy near the Fermi level, so their average can be far from the density at that level itself.", "The relaxed crystal is itself among the listed phases, one from the Materials Project, and the Materials Project or the COD lists a sample in its space group.", "It has no gap, as the valence and conduction bands overlap, by at least 0.24 eV. DFT can miss strong correlation in the 5f bands of uranium, so the real states at the Fermi level may be quite different.", "With spin–orbit coupling it has no gap, as the valence and conduction bands, of both spins together, overlap by at least 0.20 eV. Without it there is none, as they overlap by at least 0.24 eV. The two overlaps come from different k-points, so a change in them needn't all be the coupling's."]}, "run_times": {"relaxation_and_ground_state": ["r²SCAN+rVV10 single point, 7 runs: from 6 s (2 atoms, 1,458 k-points, light settings) to 41 s (4 atoms, 1,024 k-points, spin-polarised, light settings) on 4 vCPUs (Intel Xeon), summing to 2.1 min.", "r²SCAN+rVV10 single point, 2 runs (8 atoms, spin-polarised): 34 s (512 k-points, light settings) and 48 s (400 k-points) on 16 vCPUs.", "r²SCAN+rVV10 relaxation (2 atoms, 2,048 k-points, spin-polarised, 5 steps): 54 s on 4 vCPUs (Intel Xeon).", "r²SCAN+rVV10 relaxation, 4 runs (spin-polarised): from 36 s (4 atoms, 384 k-points, 5 steps) to 91 s (8 atoms, 196 k-points, 6 steps) on 16 vCPUs (Intel Xeon), summing to 3.9 min.", "r²SCAN+rVV10 single point with band energies, 4 runs (2 atoms, 4,394 k-points, spin-polarised): from 26 s (bands at 15 k-points) to 40 s (bands at 450 k-points) on 4 vCPUs (Intel Xeon), summing to 2.0 min.", "r²SCAN+rVV10 single point with density of states (2 atoms, 2,916 k-points, spin-polarised): 33 s on 4 vCPUs (Intel Xeon).", "r²SCAN+rVV10+SOC single point with density of states (2 atoms, 2,916 k-points): 64 s on 16 vCPUs (AMD EPYC).", "r²SCAN+rVV10+SOC single point with band energies (2 atoms, 2,916 k-points, bands at 18 k-points): 4.9 min on 4 vCPUs (Intel Xeon).", "Together these used 2.4 vCPU-hours."]}}